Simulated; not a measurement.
{"formula": "MgO", "space_group": "Fm-3m", "property": "the gap and the moments in a hybrid functional", "method": {"name": "a hybrid functional, starting from the crystal as relaxed in r²SCAN", "program": "dft", "settings": {"hybrid": "B3LYP"}, "run_in": "B3LYP", "as_run": ["The DFT code calculated the crystal as relaxed in r²SCAN, with no atom moved, in B3LYP, which has 20% exact exchange at every range, with parameters fitted to molecules."], "in_general": "Bands and any moments are made self-consistent in the hybrid from the ground state's magnetic order, with atoms held and without spin–orbit coupling. The less a crystal screens, the more exact exchange it needs. In our tests against 125 nonmagnetic solids' measured gaps, HSE06 was mostly nearer where PBE0 gave under 5 eV, which averaged 0.5 too wide. PBE0 was nearer above. Beyond 6.5 eV both fell short. The DFT code gives the levels and the moments, and our own scripts find the band edges among them."}, "notes": ["The DFT code calculated the crystal as relaxed in r²SCAN, with no atom moved, in B3LYP, which has 20% exact exchange at every range, with parameters fitted to molecules."], "structure": {"cell": {"a": 4.204}, "sites": [["Mg", "4a", 0, 0, 0], ["O", "4b", 0.5, 0.5, 0.5]], "relaxed_in": "r²SCAN", "starting_structure": "a measured one from the Crystallography Open Database"}, "values": {"band_gap_by_B3LYP_in_eV": 7.06}, "notes_on_the_results": {"notes": ["Band gap (B3LYP): 7.06 eV, direct, at Γ. r²SCAN's own gap is 5.68 eV, and direct."]}, "run_times": {"this_calculation": ["B3LYP single point (2 atoms, 7×7×7 k-mesh): 2 s on 16 vCPUs (Intel Xeon)."]}}